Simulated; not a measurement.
{"formula": "P3N5", "space_group": "C2/c", "property": "point defect", "of": {"defect": "S on N's site", "site": ["N", "4a", 0, 0, 0]}, "method": {"name": "HSE06 supercell at one k-point, with the atoms held where r²SCAN left them after a search in PBEsol, and corrected for its size", "program": "VASP 6.6.1, with our DFT code for the band gap and the permittivities, and pydefect 0.10.1 for the correction", "known_error": "Twenty donors' levels were 0.13 eV from measured ones on average, but the eight deeper than 0.1 eV were 0.3 off and the worst 1.2."}, "notes": ["Only the nearest neighbours are listed, so longer bonds may be left out.", "The remaining notes are on the crystal's structure and ground state.", "A measured crystal that otherwise matches it is reported with a distortion to a lower symmetry, which the calculated one lacks.", "The gap in r²SCAN is typically 20 to 30% too narrow, by our tests."], "caution": "Some of these results are doubtful; see the notes after them.", "structure": {"cell": {"a": 8.132, "b": 5.862, "c": 9.183, "beta": 115.73}, "sites": [["P", "4e", 0, 0.4825, 0.25], ["P", "8f", 0.134, 0.2041, 0.0551], ["N", "4a", 0, 0, 0], ["N", "8f", 0.1315, 0.3612, 0.1914], ["N", "8f", 0.1448, 0.3554, 0.9001]], "relaxed_in": "r²SCAN", "starting_structure": "a measured one from the Crystallography Open Database"}, "values": {"host_band_gap_eV": 5.06, "stable_charges": [1, -1, -3], "transition_levels": [{"charges": "+1/-1", "above_valence_band_eV": 2.93, "below_conduction_band_eV": 2.13}, {"charges": "-1/-3", "above_valence_band_eV": 3.35, "below_conduction_band_eV": 1.7}]}, "ground_state": {"method": "r²SCAN", "program": "our DFT code", "energy_above_hull_meV_per_atom": 0, "magnetic_order": "none"}, "notes_on_the_results": {"notes": ["Charges from +1 to −3 were calculated, in a supercell of 80 atoms whose images lie 9.7 Å apart. There, at one mean-value k-point, away from Γ, VASP relaxed 16 defect structures with PBEsol, and then, with r²SCAN, the best at each charge that the defect held. A relaxation stops, often at its first step in the second functional, once it is predicted to gain under 4 meV more in the first or 8 meV in the second, and that gain is counted. One that runs out of steps may have up to 50 meV left. The size correction (after Kumagai and Oba) uses a static permittivity of 7.7 to 8.7 by axis. Of three sites it is on the one that is lowest at a charge of +1, by 0.09 and 1.20 eV in PBEsol. Its other charges were started only there, and on another site its levels may differ. Of the five sites that N has, only three were calculated.", "VASP then ran HSE06 on five of the defect's structures and on the perfect cell, with the atoms held. Those are the states that were stable in r²SCAN or might become so, and the hybrid hasn't tested any other charge. The valence-band top is the perfect cell's highest level, moved by r²SCAN's step from its k-point to the true top, and the gap of 5.1 eV is HSE06's by our DFT code.", "As the Fermi level rises through the gap, the defect's charge goes from +1 to −1, then −3. (+1/−1) lies 2.93 eV above the valence-band top and 2.13 eV below the conduction-band bottom. It takes more than one electron at once (negative U), and there the charge 0 lies 0.24 eV higher. (−1/−3) lies 3.35 eV above the valence-band top and 1.70 eV below the conduction-band bottom. It takes more than one electron at once (negative U), and there the charge −2 lies 0.17 eV higher.", "Counting from the valence-band top, the study from r²SCAN's energies, in the same gap, has (+1/−1) at 2.97 eV; (−1/−3) at 3.31 eV.", "At a charge of +1, it has 2 P at 2.03 to 2.06 Å, where N had 2 P at 1.55 Å, and lies 0.9 Å off the site. At a charge of −1, it has 2 P at 1.99 to 2.30 Å, where N had 2 P at 1.55 Å (of which 1 P is now 2.65 Å away), and lies 1.5 Å off the site, and one N atom has moved 0.9 Å away from the defect's site. At a charge of −3, it has 2 P at 2.11 to 2.14 Å, where N had 2 P at 1.55 Å (of which 1 P is now 2.77 Å away), and lies 1.9 Å off the site, and one P atom has moved 1.0 Å towards the defect's site.", "At a charge of −3 at least one starting structure didn't settle, or rearranged the whole cell, and is left out.", "HSE06 often makes so wide a gap too narrow, by a few tenths of an eV or, in the widest, by over 2 eV, so levels may lie further from one edge or both than is given, and one just inside the true gap may be missed.", "The remaining notes are on the crystal's structure and ground state.", "The crystal's relaxation began in space group Cc with 16 atoms in the primitive cell, and ended within 0.03 Å of the higher symmetry of space group C2/c."]}, "run_times": {"this_property": ["Our DFT code, r²SCAN single point (16 atoms, 50 k-points): 17 s on 4 vCPUs (Intel Xeon).", "Our DFT code, r²SCAN single point (16 atoms, 192 k-points): 9 s on 16 vCPUs (AMD EPYC).", "Our DFT code, HSE06 single point with band energies (16 atoms, 30 k-points, bands at 2 k-points): 54 s on 16 vCPUs (AMD EPYC).", "Our DFT code, r²SCAN single point with band energies (16 atoms, 120 k-points, bands at 4 k-points): 15 s on 4 vCPUs (AMD EPYC).", "Our DFT code, r²SCAN DFPT Γ-point phonons, permittivity and Born charges with their ground state (16 atoms, 50 k-points, further k-points of its own for the field's response): 37 s on 16 vCPUs (AMD EPYC).", "pydefect, finite-size charge corrections, 23 runs: 2 to 3 s each on 4 vCPUs (AMD EPYC), summing to 61 s.", "Its runs, timed or not, include those on the perfect crystal, and the semilocal search for the defect's structures."]}}